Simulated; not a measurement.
{"formula": "C16H14N4O3S", "space_group": "P-1", "property": "refractive index and optical absorption", "method": {"name": "r²SCAN+rVV10 by independent particles, moved to HSE06's gap, without excitons, local fields, phonons or spin–orbit coupling", "program": "dft", "known_error": "In our tests on three crystals of molecules or rare-gas atoms the refractive index was 6 to 9% too high, partly because their relaxed cells are denser than the measured ones."}, "notes": ["Local fields, which are strong in a molecule or a molecular ion, would lower the index most along its bonds, and can halve the birefringence, though they hardly changed a carbonate's.", "The onsets rest on HSE06's gap, which is too narrow in such crystals, and leave out excitons, which lower a real edge and so take back much of that error, or reverse it. In our two tests, that gap lay 0.3 and 0.4 eV above the measured edge of absorption.", "Coordinates of k are in the reciprocal axes of the conventional cell."], "caution": "Some of these results are doubtful; see the notes after them.", "values": {"refractive_index_at_long_wavelengths": 1.86, "electronic_permittivity": 3.45, "refractive_index_at_589_nm": 1.93, "refractive_index_at_589_nm_by_polarisation": {"nearly perpendicular to the bc plane": 1.6, "at 42° from c": 1.94, "at 45° from b": 2.21}, "birefringence_at_long_wavelengths": 0.511, "birefringence_at_589_nm": 0.61, "abbe_number": null, "onset_of_direct_absorption_at_1_per_μm_eV": 3.65, "onset_above_band_gap_eV": 1.3, "onset_of_direct_absorption_at_10_per_μm_eV": 3.83, "direct_absorption_at_589_nm_per_μm": 0, "efficiency_of_an_ideal_solar_cell_0.5_μm_thick_by_direct_absorption_percent": 5.6}, "structure": {"cell": {"a": 7.515, "b": 8.007, "c": 14.161, "alpha": 93.78, "beta": 105.31, "gamma": 114.81}, "sites": [["C", "2i", 0.1727, 0.0817, 0.2589], ["C", "2i", 0.161, 0.6321, 0.1852], ["C", "2i", 0.1853, 0.9138, 0.2677], ["C", "2i", 0.2077, 0.2034, 0.3429], ["C", "2i", 0.2314, 0.8683, 0.3618], ["C", "2i", 0.2536, 0.1598, 0.4378], ["C", "2i", 0.2347, 0.0043, 0.9756], ["C", "2i", 0.2642, 0.991, 0.4457], ["C", "2i", 0.2518, 0.8607, 0.9247], ["C", "2i", 0.2813, 0.1706, 0.9406], ["C", "2i", 0.2905, 0.2872, 0.5263], ["C", "2i", 0.2856, 0.509, 0.6212], ["C", "2i", 0.3174, 0.8847, 0.8408], ["C", "2i", 0.3438, 0.1974, 0.8565], ["C", "2i", 0.3491, 0.7331, 0.7908], ["C", "2i", 0.3615, 0.0532, 0.807], ["H", "2i", 0.1349, 0.5707, 0.1091], ["H", "2i", -0.1372, 0.8842, 0.8142], ["H", "2i", 0.0397, 0.5386, 0.2127], ["H", "2i", 0.2043, 0.3357, 0.3342], ["H", "2i", 0.1382, 0.4452, 0.4627], ["H", "2i", 0.1862, 0.9868, 0.0413], ["H", "2i", 0.3117, 0.6528, 0.233], ["H", "2i", 0.2478, 0.7416, 0.37], ["H", "2i", 0.2182, 0.7307, 0.9515], ["H", "2i", 0.3009, 0.9572, 0.519], ["H", "2i", 0.2836, 0.6022, 0.8164], ["H", "2i", 0.3775, 0.3273, 0.8296], ["H", "2i", 0.4865, 0.2253, 0.1957], ["H", "2i", 0.5919, 0.9273, 0.2593], ["O", "2i", 0.1527, 0.8065, 0.181], ["O", "2i", 0.2253, 0.3036, 0.0723], ["O", "2i", 0.2819, 0.46, 0.9558], ["N", "2i", 0.2273, 0.425, 0.5238], ["N", "2i", 0.2616, 0.3213, -0.0071], ["N", "2i", 0.3855, 0.2918, 0.6196], ["N", "2i", 0.3819, 0.4323, 0.6801], ["S", "2i", 0.2314, 0.6902, 0.6555]], "relaxed_in": "r²SCAN+rVV10", "starting_structure": "a measured one from the Crystallography Open Database"}, "ground_state": {"method": "r²SCAN+rVV10", "program": "dft", "energy_above_hull_meV_per_atom": 328, "magnetic_order": "none"}, "notes_on_the_results": {"notes": ["Every transition is moved up by 0.81 eV, which makes the least direct gap 2.35 eV, as in HSE06. That is also its band gap.", "The transition across r²SCAN+rVV10's least direct gap, at the zone-boundary point k = (0.5, 0, 0), is forbidden or nearly so: its Kane energy 2|p|²/m is under 0.01 eV. The first transition at that point whose mean Kane energy is 1 eV or more lies 2.04 eV higher.", "Direct absorption that is under 1 per μm, but can still matter in a thick piece, begins at the least direct gap of 2.35 eV.", "Some polarisation reaches 1 per μm at 2.43 eV, but from 2.93 to 3.30 eV none does, and only at 4.03 eV do they all. The first polarisation lies at 36° from c and the last at 46° from a, 40° apart. In between, the strongest absorption falls back to 0.00 per μm, at 3.08 eV.", "Up to 9 eV, the mean ε₂, smoothed by 0.1 eV, has peaks of 5.8 at 4.4 eV, 3.5 at 5.8 eV and 1.9 at 8.3 eV.", "The mean index rises by 0.0682 from 656 to 486 nm, for an Abbe number of 13.7, which doesn't count, since the crystal absorbs at or near those wavelengths.", "Sunlight (AM1.5G) offers 8.1 mA/cm² above the band gap of 2.35 eV, of which a film 500 nm thick on a mirror, with no reflection at its front, absorbs 3.0. With only the radiative loss of a perfect absorber with that gap, a film's efficiency would be 5.6%.", "A weaker band lies below the main absorption, and the onset at 1 per μm may be either's.", "The remaining notes are on the crystal's structure and ground state.", "The crystal's relaxation moved far from the starting structure.", "Its volume ends 6% smaller and its cell's c ends 13% longer than in the measured structure from which it began. The calculation leaves out thermal and zero-point expansion.", "In our tests on crystals of molecules, so narrow a gap in r²SCAN+rVV10 was typically 25 to 40% narrower than HSE06's, which may itself be too narrow."]}, "run_times": {"this_property": ["HSE06 single point with band energies (76 atoms, 12 k-points, bands at 6 k-points): 61 s on 32 vCPUs (Intel Xeon).", "r²SCAN+rVV10 single point with independent-particle optics (76 atoms, 24 k-points, 12-point k-mesh for the optics, 302 bands, k·p interpolation between the k-points): 96 s on 16 vCPUs (Intel Xeon).", "r²SCAN+rVV10 single point with independent-particle optics (76 atoms, 24 k-points, 1 k-point for the optics, 98 empty bands): 62 s on 16 vCPUs (Intel Xeon).", "Together these used 75 vCPU-minutes."]}}